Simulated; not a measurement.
{"formula": "C10H12N4O3", "space_group": "P2_1", "property": "band gap", "method": {"name": "HSE06, without phonons or spin–orbit coupling, but for the values that name the coupling", "program": "dft", "known_error": "In our tests on crystals of molecules or rare-gas atoms, HSE06's gap was 2 to 4.6 eV narrower than our G₀W₀'s and 3.8 narrower than one measured band gap, though 0.3 above one edge of absorption."}, "notes": ["Coordinates of k are in the reciprocal axes of the conventional cell."], "structure": {"cell": {"a": 4.86, "b": 12.73, "c": 8.036, "beta": 104.35}, "sites": [["C", "2a", 0.0291, 0, 0.3796], ["C", "2a", 0.044, 0.3957, 0.5489], ["C", "2a", 0.0946, 0.0691, 0.5403], ["C", "2a", 0.0955, 0.4106, 0.1265], ["C", "2a", 0.1525, 0.8956, 0.6327], ["C", "2a", 0.1672, 0.615, 0.4174], ["C", "2a", 0.2166, 0.2408, 0.1368], ["C", "2a", 0.2455, 0.3374, 0.0522], ["C", "2a", 0.4139, 0.3347, 0.9344], ["C", "2a", 0.4802, 0.1575, 0.9871], ["H", "2a", 0.0053, 0.329, 0.625], ["H", "2a", 0.0519, 0.4937, 0.1091], ["H", "2a", 0.1487, 0.5324, 0.7187], ["H", "2a", 0.2443, 0.1318, 0.5336], ["H", "2a", 0.241, 0.7018, 0.2261], ["H", "2a", 0.2661, 0.395, 0.5433], ["H", "2a", 0.2663, 0.669, 0.5222], ["H", "2a", 0.2937, 0.0448, 0.2431], ["H", "2a", 0.3369, 0.8442, 0.6451], ["H", "2a", 0.3215, 0.5528, 0.413], ["H", "2a", 0.4628, 0.4033, 0.8666], ["H", "2a", 0.4256, 0.586, 0.0472], ["O", "2a", 0.0798, 0.6672, 0.2579], ["O", "2a", 0.2416, 0.9984, 0.6755], ["O", "2a", 0.2709, 0.9838, 0.3145], ["N", "2a", -0.0018, 0.3556, 0.242], ["N", "2a", 0.0648, 0.2526, 0.2533], ["N", "2a", 0.3351, 0.15, 0.1045], ["N", "2a", 0.4722, 0.7447, 0.0975]], "relaxed_in": "r²SCAN+rVV10", "starting_structure": "a measured one from the Crystallography Open Database"}, "values": {"band_gap_eV": 4.15, "gap_type": "direct", "valence_top_at": "zone-boundary point k = (0.5, 0, −0.5)", "conduction_bottom_at": "zone-boundary point k = (0.5, 0, −0.5)", "least_direct_gap_eV": 4.15, "band_gap_with_spin_orbit_eV": 4.15}, "ground_state": {"method": "r²SCAN+rVV10", "program": "dft", "energy_above_hull_meV_per_atom": 265, "band_gap_eV": 3.21, "magnetic_order": "none"}, "notes_on_the_results": {"notes": ["The valence bands are as high at a point near k = (0.54, 0, −0.32), to within 0.01 eV.", "Spin–orbit coupling doesn't change the gap in r²SCAN on this structure, and so is taken not to change HSE06's.", "The remaining notes are on the crystal's structure and ground state.", "Its volume ends 7% smaller than in the measured structure from which it began. The calculation leaves out thermal and zero-point expansion."]}, "run_times": {"this_property": ["HSE06 single point with band energies (58 atoms, 12 k-points, bands at 8 k-points): 42 s on 16 vCPUs (AMD EPYC).", "r²SCAN single point, 2 runs (58 atoms): 11 s (20 k-points) and 28 s (105 k-points) on 16 vCPUs (AMD EPYC).", "r²SCAN single point with band energies, 2 runs (58 atoms, 20 k-points): 20 s (bands at 34 k-points) and 30 s (bands at 68 k-points) on 16 vCPUs (AMD EPYC).", "r²SCAN+SOC single point with band energies (58 atoms, 20 k-points, with a search for the band edges over many further k-points): 97 s on 16 vCPUs (AMD EPYC).", "Together these used 61 vCPU-minutes.", "Of these, the runs added for a study of the band edges with spin–orbit coupling (methods run: r²SCAN, r²SCAN+SOC) used 50 vCPU-minutes.", "A calculation may also rest on runs that weren't added for it."]}}